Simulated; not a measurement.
{"formula": "Ag3NbS4", "space_group": "P-43m", "property": "point defect", "of": {"defect": "interstitial Ag"}, "method": {"name": "DD-RSH-CAM supercell at one k-point, with the atoms held where r²SCAN+rVV10 left them after a search in PBEsol, and corrected for its size", "program": "VASP 6.6.1, with our DFT code for the band gap and the permittivities, and pydefect 0.10.1 for the correction"}, "notes": ["Charges from +3 to −1 were calculated, in a supercell of 48 atoms whose images lie 10.4 Å apart. There, at one mean-value k-point, away from Γ, VASP relaxed nine defect structures with PBEsol, and then, with r²SCAN+rVV10, the best at each charge that the defect held. A relaxation stops, often at its first step in the second functional, once it is predicted to gain under 4 meV more in the first or 8 meV in the second, and that gain is counted. One that runs out of steps may have up to 50 meV left. The size correction (after Kumagai and Oba) uses a static permittivity of 5.2.", "Where Ag has a partly filled d or f shell, its levels are less sure, since its structures and spins come from semilocal functionals, and a hybrid too can misplace such a shell.", "Each charge's spin was chosen at a k-point that splits degenerate levels, and in PBEsol unless another came close there, so a higher one may be the true one. Only its likeliest places were calculated, so a lower one may have been missed. Only the nearest neighbours are listed, so longer bonds may be left out.", "The remaining notes are on the crystal's structure and ground state.", "r²SCAN+rVV10 puts Cu's and Ag's filled d levels too high, so such a compound's gap is typically 0.6 to 1.1 eV too narrow, and can close."], "caution": "Some of these results are doubtful; see the notes after them.", "structure": {"cell": {"a": 5.988}, "sites": [["Ag", "3c", 0, 0.5, 0.5], ["Nb", "1b", 0.5, 0.5, 0.5], ["S", "4e", 0.2741, 0.2741, 0.2741]], "relaxed_in": "r²SCAN+rVV10", "starting_structure": "a calculated one, made by putting other elements into a structure from the Materials Project or the Crystallography Open Database and relaxing it with the learned potential PET-OMat"}, "values": {"host_band_gap_eV": 3.39, "stable_charges": [1, 0], "further_charges_may_be_stable": true, "transition_levels": [{"charges": "+1/0", "above_valence_band_eV": 2.46, "below_conduction_band_eV": 0.93}]}, "ground_state": {"method": "r²SCAN+rVV10", "program": "our DFT code", "energy_above_hull_meV_per_atom": 41, "magnetic_order": "none"}, "notes_on_the_results": {"notes": ["VASP then ran DD-RSH-CAM on three of the defect's structures and on the perfect cell, with the atoms held. Those are the states that were stable in r²SCAN or might become so, with any other spin that lay lowest in PBEsol but that neither of the two could hold, and the hybrid hasn't tested any other charge. The valence-band top is the perfect cell's highest level, moved by r²SCAN's step from its k-point to the true top, and the gap of 3.4 eV is DD-RSH-CAM's by our DFT code. DD-RSH-CAM's share of exact exchange falls from 100% at short range to 21% at long range, which is the inverse of the crystal's electronic permittivity, and is half way between at 0.4 Å. Where a band edge is made of d levels whose shell isn't full, DD-RSH-CAM's gap can be far too wide: by 1 to 3 eV in the monoxides from MnO to NiO (Liu et al., 2020, J. Phys.: Condens. Matter 32, 015502). In our tests it is 0.7 eV too wide in TiO₂, whose shell is empty, and in LiCoO₂, whose cobalt has no moment, it is 6.5 eV where HSE06 gives 4.2.", "A charge of −1 isn't counted, since its last carriers may belong to the host, and stay near the defect only in so small a cell. But it may be a real state of the defect.", "As the Fermi level rises through the gap, the defect's charge seems to go from +1 to 0, then −1. (+1/0) lies 2.46 eV above the valence-band top and 0.93 eV below the conduction-band bottom. (0/−1) isn't settled, and came out 3.17 eV above the valence-band top and 0.22 eV below the conduction-band bottom.", "Counting from the valence-band top, the study from r²SCAN+rVV10's energies, in HSE06's gap of 2.6 eV, has (+1/0) at 1.73 eV. That puts (+1/0) 0.83 eV below HSE06's conduction-band bottom.", "At a charge of +1, it has 3 S at 2.67 to 2.72 Å and 3 Ag at 2.94 Å. At a charge of 0, with one unpaired electron and 63% of the atoms' spin on one Nb, it has 3 S at 2.68 to 2.72 Å and 3 Ag at 2.92 Å. At a charge of −1, it has 3 S at 2.74 to 2.79 Å, 3 Ag at 2.90 Å and 1 Nb at 3.34 Å.", "At a charge of 0, DD-RSH-CAM leaves a force of 0.7 eV/Å, net of any in the perfect cell, on an atom, so that state might gain up to some tenths of an eV by relaxing."], "on_the_method": {"known_error": "This sort of defect wasn't checked systematically, but donors' levels deeper than 0.1 eV were 0.4 eV from measured ones on average, and anion vacancies' 0.2 eV."}}, "run_times": {"this_property": ["Our DFT code, r²SCAN DFPT permittivity and Born charges with their ground state (8 atoms, 5×5×5 k-mesh, further k-points of its own for the field's response): 23 s on 4 vCPUs (AMD EPYC).", "Our DFT code, RPA@r²SCAN dielectric matrix at one q-point with its ground state (8 atoms, 4 k-points, 896 empty bands, 150 eV screening cutoff): 11 s on 16 vCPUs (AMD EPYC).", "Our DFT code, DD-RSH-CAM single point (8 atoms, 54 k-points): 20 s on 16 vCPUs (AMD EPYC).", "Our DFT code, DD-RSH-CAM's screened stand-in single point with band energies (8 atoms, 54 k-points, bands at 2 k-points): 60 s on 16 vCPUs (Intel Xeon).", "Our DFT code, r²SCAN single point, 2 runs (8 atoms): 8 s (54 k-points) and 12 s (256 k-points) on 4 vCPUs (AMD EPYC).", "Our DFT code, r²SCAN single point with band energies, 2 runs (8 atoms, 54 k-points): 11 s (bands at 19 k-points) and 13 s (bands at 13 k-points) on 4 vCPUs (AMD EPYC).", "Our DFT code, HSE06 single point with band energies (8 atoms, 54 k-points, bands at 2 k-points): 43 s on 16 vCPUs (AMD EPYC).", "Our DFT code, r²SCAN single point with band energies (8 atoms, 5×5×5 k-mesh, bands at 4 k-points): 6 s on 4 vCPUs (Intel Xeon).", "Our DFT code, r²SCAN DFPT Γ-point phonons, permittivity and Born charges with their ground state (8 atoms, 5×5×5 k-mesh, further k-points of its own for the field's response): 26 s on 16 vCPUs (AMD EPYC).", "pydefect, finite-size charge corrections, 12 runs: 2 to 3 s each on 4 vCPUs (AMD EPYC), summing to 26 s.", "Its runs, timed or not, include those on the perfect crystal, and the semilocal search for the defect's structures."]}}